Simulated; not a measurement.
{"formula": "CuO", "space_group": "C2/c", "property": "cell", "units": {"volume": "Å³ per atom", "a": "Å", "b": "Å", "c": "Å", "β": "degrees"}, "notes": ["A calculated cell leaves out zero-point and thermal expansion, unless its method names them.", "The starting structure is a measured one from the Crystallography Open Database, with 4 atoms in the primitive cell.", "The ground states with a U are in r²SCAN+U (U = 3 eV on Cu).", "Each ground state has the lowest of a few collinear magnetic orders, which needn't be the real crystal's.", "A method without structure_from relaxed the crystal itself. Its time sums all of its runs on this crystal, with any search of magnetic orders. A method with structure_from starts from that ground state, whose runs its time leaves out, and so does one with relaxed_again_from, which then relaxes the crystal by its own method. Runs on elements and free atoms, which many crystals share, are mostly left out too. Machines differ, so like runs' times can differ severalfold. K-points are counted before symmetry."], "calculated": {"the local density approximation": [{"method": "LDA", "program": "our DFT code", "values": {"volume": 10.27}, "magnetic_order": "none", "vCPU_hours": 0.18, "longest_run": "Our DFT code, LDA relaxation (4 atoms, 980 k-points, 8 steps): 11 s on 4 vCPUs (AMD EPYC)"}], "GGAs": [{"method": "AM05", "program": "VASP 6.6.1", "values": {"volume": 10.74}, "magnetic_order": "none"}, {"method": "BLYP", "program": "our DFT code", "values": {"volume": 11.64}, "magnetic_order": "none", "vCPU_hours": 0.25, "longest_run": "Our DFT code, BLYP single point (8 atoms, 250 k-points, spin-polarised, light settings): 17 s on 4 vCPUs (AMD EPYC)"}, {"method": "PBE", "program": "our DFT code", "values": {"volume": 11.2}, "magnetic_order": "none", "vCPU_hours": 0.18, "longest_run": "Our DFT code, PBE relaxation (4 atoms, 980 k-points, 8 steps): 12 s on 4 vCPUs (AMD EPYC)"}, {"method": "PBEsol", "program": "our DFT code", "values": {"volume": 10.67}, "magnetic_order": "none", "vCPU_hours": 0.22, "longest_run": "Our DFT code, PBEsol single point (8 atoms, 216 k-points, spin-polarised, light settings): 14 s on 4 vCPUs (AMD EPYC)"}, {"method": "revPBE", "program": "our DFT code", "values": {"volume": 11.49}, "magnetic_order": "none", "vCPU_hours": 0.29, "longest_run": "Our DFT code, revPBE relaxation (4 atoms, 4,356 k-points, 4 steps): 16 s on 4 vCPUs (AMD EPYC)"}, {"method": "RPBE", "program": "our DFT code", "notes": ["The ground state's runs didn't search the filling of the open d or f shell, so a state of lower energy, perhaps with a gap, may have been missed."], "values": {"volume": 11.61}, "magnetic_order": "antiferromagnetic, undecided", "vCPU_hours": 0.55, "longest_run": "Our DFT code, RPBE single point with band energies (8 atoms, 2,304 k-points, bands at 210 k-points, spin-polarised): 43 s on 16 vCPUs (Intel Xeon)"}], "GGAs with dispersion forces": [{"method": "BEEF-vdW", "program": "VASP 6.6.1", "values": {"volume": 11.47}, "magnetic_order": "none"}, {"method": "optB86b-vdW", "program": "VASP 6.6.1", "values": {"volume": 10.94}, "magnetic_order": "none"}, {"method": "optB88-vdW", "program": "VASP 6.6.1", "values": {"volume": 11.1}, "magnetic_order": "none"}, {"method": "PBE+D3", "program": "our DFT code", "values": {"volume": 10.9}, "magnetic_order": "none", "vCPU_hours": 0.37, "longest_run": "Our DFT code, PBE+D3 relaxation (4 atoms, 980 k-points, 8 steps): 17 s on 4 vCPUs (AMD EPYC)"}, {"method": "rev-vdW-DF2", "program": "VASP 6.6.1", "values": {"volume": 10.99}, "magnetic_order": "none"}, {"method": "revPBE+D3", "program": "our DFT code", "values": {"volume": 10.87}, "magnetic_order": "none", "vCPU_hours": 0.37, "longest_run": "Our DFT code, revPBE+D3 relaxation (4 atoms, 980 k-points, 11 steps): 22 s on 4 vCPUs (AMD EPYC)"}, {"method": "rVV10", "program": "VASP 6.6.1", "values": {"volume": 11.33}, "magnetic_order": "none"}, {"method": "vdW-DF-cx", "program": "VASP 6.6.1", "values": {"volume": 10.8}, "magnetic_order": "none"}, {"method": "vdW-DF2", "program": "VASP 6.6.1", "values": {"volume": 11.99}, "magnetic_order": "none"}, {"method": "vdW-DF3-opt2", "program": "VASP 6.6.1", "values": {"volume": 10.93}, "magnetic_order": "none"}], "meta-GGAs": [{"method": "LAK", "program": "VASP 6.6.1", "values": {"volume": 11.26}, "magnetic_order": "antiferromagnetic", "notes_on_the_results": {"notes": ["Its relaxed structure has space group Cccm."]}}, {"method": "MS2", "program": "VASP 6.6.1", "values": {"volume": 10.82}, "magnetic_order": "antiferromagnetic", "notes_on_the_results": {"notes": ["Its relaxed structure has space group P4_2/mmc, to within 0.1 Å."]}}, {"method": "revTPSS", "program": "VASP 6.6.1", "notes": ["The ground state's runs didn't search the filling of the open d or f shell, so a state of lower energy, perhaps with a gap, may have been missed."], "values": {"volume": 10.56, "a": 4.402, "b": 3.772, "c": 5.135, "β": 97.94}, "magnetic_order": "antiferromagnetic"}, {"method": "r²SCAN", "program": "our DFT code", "values": {"volume": 10.76}, "magnetic_order": "antiferromagnetic", "vCPU_hours": 0.75, "longest_run": "Our DFT code, r²SCAN relaxation (4 atoms, 864 k-points, 8 steps): 41 s on 4 vCPUs (Intel Xeon)"}, {"method": "r²SCAN+D3", "program": "our DFT code", "values": {"volume": 10.63}, "magnetic_order": "antiferromagnetic", "vCPU_hours": 0.69, "longest_run": "Our DFT code, r²SCAN+D3 relaxation (4 atoms, 384 k-points, spin-polarised, 8 steps): 19 s on 4 vCPUs (AMD EPYC)"}, {"method": "r²SCAN+D4", "program": "our DFT code", "values": {"volume": 10.67}, "magnetic_order": "antiferromagnetic", "vCPU_hours": 0.67, "longest_run": "Our DFT code, r²SCAN+D4 relaxation (4 atoms, 384 k-points, spin-polarised, 8 steps): 20 s on 4 vCPUs (AMD EPYC)"}, {"method": "r²SCAN+rVV10", "program": "our DFT code", "values": {"volume": 10.65}, "magnetic_order": "antiferromagnetic", "vCPU_hours": 1.2, "longest_run": "Our DFT code, r²SCAN+rVV10 relaxation (4 atoms, 4,608 k-points, spin-polarised, 4 steps): 62 s on 16 vCPUs (Intel Xeon)"}, {"method": "SCAN", "program": "VASP 6.6.1", "values": {"volume": 10.7, "a": 4.076, "b": 4.091, "c": 5.132, "β": 90.66}, "magnetic_order": "antiferromagnetic", "notes_on_the_results": {"notes": ["Its relaxed structure has space group P4_2/mmc, to within 0.1 Å."]}}], "functionals with a Hubbard U": [{"method": "r²SCAN+U", "program": "our DFT code", "values": {"volume": 10.61, "a": 4.477, "b": 3.672, "c": 5.174, "β": 93.75}, "magnetic_order": "antiferromagnetic", "vCPU_hours": 0.99, "longest_run": "Our DFT code, r²SCAN+U relaxation (4 atoms, 400 k-points, spin-polarised, 16 steps): 59 s on 4 vCPUs (Intel Xeon 6975P-C)"}], "hybrid functionals": [{"method": "B3LYP", "program": "our DFT code", "values": {"volume": 11.19}, "magnetic_order": "antiferromagnetic", "vCPU_hours": 6.0, "longest_run": "Our DFT code, r²SCAN single point with band energies (8 atoms, 462 k-points, bands at 683 k-points, spin-polarised): 5.2 min on 4 vCPUs (Intel Xeon)", "notes_on_the_results": {"notes": ["Its relaxed structure has space group P2/m."]}}, {"method": "HSE06", "program": "our DFT code", "values": {"volume": 10.83}, "magnetic_order": "antiferromagnetic", "vCPU_hours": 4.0, "longest_run": "Our DFT code, HSE06 single point (4 atoms, 240 k-points, spin-polarised): 93 s on 16 vCPUs (Intel Xeon)", "notes_on_the_results": {"notes": ["Its relaxed structure has space group P2/m, to within 0.1 Å."]}}, {"method": "HSE06+D3", "program": "our DFT code", "values": {"volume": 10.02, "a": 4.578, "b": 3.471, "c": 5.103, "β": 98.48}, "magnetic_order": "antiferromagnetic", "vCPU_hours": 4.6, "longest_run": "Our DFT code, HSE06+D3 single point (8 atoms, 120 k-points, spin-polarised): 2.8 min on 16 vCPUs (Intel Xeon)"}, {"method": "HSEsol", "program": "our DFT code", "values": {"volume": 10.39, "a": 4.291, "b": 3.805, "c": 5.104, "β": 94.28}, "magnetic_order": "antiferromagnetic", "vCPU_hours": 17, "longest_run": "Our DFT code, HSEsol relaxation (8 atoms, 120 k-points, spin-polarised, 15 steps): 22 min on 16 vCPUs (AMD EPYC)"}, {"method": "PBE0", "program": "our DFT code", "values": {"volume": 10.82}, "magnetic_order": "antiferromagnetic", "vCPU_hours": 4.6, "longest_run": "Our DFT code, PBE0 single point (8 atoms, 120 k-points, spin-polarised): 1.8 min on 16 vCPUs (AMD EPYC)", "notes_on_the_results": {"notes": ["Its relaxed structure has space group P2/m, to within 0.1 Å."]}}, {"method": "r²SCAN0", "program": "our DFT code", "values": {"volume": 10.19, "a": 4.557, "b": 3.519, "c": 5.125, "β": 97.19}, "magnetic_order": "antiferromagnetic", "vCPU_hours": 4.3, "longest_run": "Our DFT code, r²SCAN0 single point (8 atoms, 120 k-points, spin-polarised): 2.0 min on 16 vCPUs (Intel Xeon)"}, {"method": "r²SCANh", "program": "our DFT code", "values": {"volume": 10.63}, "magnetic_order": "antiferromagnetic", "vCPU_hours": 3.5, "longest_run": "Our DFT code, r²SCANh relaxation (8 atoms, 120 k-points, spin-polarised, 18 steps): 1.8 min on 16 vCPUs (AMD EPYC)", "notes_on_the_results": {"notes": ["Its relaxed structure has space group P2/m."]}}]}, "without_a_value": [{"methods": ["r²SCAN-L in VASP"], "why": "Our set-up doesn't run it."}, {"methods": ["OFR2 in VASP"], "why": "Our set-up doesn't run it."}], "notes_on_the_results": {"notes_on_several_methods": [{"methods": ["LDA", "AM05", "BLYP", "PBE", "PBEsol", "revPBE", "RPBE", "BEEF-vdW", "optB86b-vdW", "optB88-vdW", "PBE+D3", "rev-vdW-DF2", "revPBE+D3", "rVV10", "vdW-DF-cx", "vdW-DF2", "vdW-DF3-opt2", "r²SCAN", "r²SCAN+D3", "r²SCAN+D4", "r²SCAN+rVV10"], "note": "Its relaxed structure has space group P4_2/mmc."}]}}